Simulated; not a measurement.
{"formula": "RuAs3O9", "space_group": "P-1", "property": "band gap and magnetic moments under pressure", "method": {"name": "r²SCAN, from cells of slightly less and more volume with the shape and atoms relaxed, at 0 K", "program": "dft", "known_error": "In our tests of r²SCAN on nine mostly stiff crystals without moments, the gap's dE/d ln V was on average 1.0 eV from the measured one and its dE/dP 7 meV per GPa, though a soft crystal's error per GPa can be many times that, and those tests say nothing of a magnet's slopes."}, "notes": ["The remaining notes are on the crystal's structure and ground state.", "r²SCAN can choose the wrong magnetic order, or give one to a crystal that really has none."], "caution": "Some of these results are doubtful; see the notes after them.", "structure": {"cell": {"a": 5.264, "b": 7.535, "c": 10.504, "alpha": 97.38, "beta": 92.92, "gamma": 92.53}, "sites": [["Ru", "1a", 0, 0, 0], ["Ru", "1g", 0, 0.5, 0.5], ["As", "2i", 0.2295, 0.3102, 0.2285], ["As", "2i", 0.4657, 0.039, 0.8212], ["As", "2i", 0.4931, 0.3403, 0.6361], ["O", "2i", 0.0727, 0.2544, 0.0871], ["O", "2i", 0.0679, 0.3006, 0.3595], ["O", "2i", 0.1569, 0.0669, 0.841], ["O", "2i", 0.1786, 0.3648, 0.6281], ["O", "2i", 0.3286, 0.8834, 0.058], ["O", "2i", 0.3384, 0.6486, 0.4917], ["O", "2i", 0.3695, 0.5238, 0.2259], ["O", "2i", 0.4603, 0.8702, 0.3185], ["O", "2i", 0.5005, 0.1851, 0.2379]], "relaxed_in": "r²SCAN", "starting_structure": "a guess, made by putting other elements into another crystal's structure, and relaxing or resizing it with learned potentials"}, "values": {"gap_slope_with_pressure_meV_per_GPa": 10.3, "gap_slope_with_log_volume_eV": -0.17, "least_direct_gap_slope_with_log_volume_eV": 0.03, "log_moment_slope_with_log_volume": 0.04, "hydrostatic_bulk_modulus_GPa": 17.1}, "ground_state": {"method": "r²SCAN", "program": "dft", "energy_above_hull_meV_per_atom": 67, "band_gap_eV": 0.84, "magnetic_order": "ferrimagnetic"}, "notes_on_the_results": {"notes": ["With 2% less and more volume (steps of 0.02 in ln V), and the shape and atoms relaxed, in the same magnetic order, the pressure changes by +0.35 and −0.34 GPa, which is a bulk modulus of 17.1 GPa. Each 1% of volume changes a by 0.16%, b by 0.58% and c by 0.23%, and the angles too.", "The r²SCAN gap changes by +2 meV when squeezed and by −5 meV when stretched, so dE/d ln V is −0.17 eV and dE/dP is 10.3 meV per GPa. The two sides differ, so that slope is rough.", "The least direct gap changes by −2 meV when squeezed and by 0 meV when stretched, so its dE/d ln V is 0.03 eV and its dE/dP is −1.9 meV per GPa. The two sides differ, so that slope is rough.", "The integral of the spin density's size, which is 0.08 μB per atom, changes by −0.07% when squeezed and by +0.09% when stretched, so d ln m/d ln V is 0.04.", "A slope of under 1 eV in the volume is within the method's error, so even its sign is unsure.", "The remaining notes are on the crystal's structure and ground state.", "Its opposed Ru moments are equal, as in an antiferromagnet, and it counts as ferrimagnetic only because no symmetry relates their sites.", "Without a U, the gap in r²SCAN of a compound with moments on an open d shell can be several times too narrow.", "The ground state leaves out spin–orbit coupling, which is strong on Ru, and can change or remove the moments, and with them the order and any gap."]}, "run_times": {"this_property": ["r²SCAN relaxation in a fixed cell, 11 runs (26 atoms, 105 k-points, spin-polarised): from 2.4 min (4 steps) to 6.1 min (6 steps) on 16 vCPUs (Intel Xeon), summing to 44 min.", "r²SCAN single point with band energies, 3 runs (26 atoms, 105 k-points, spin-polarised): from 64 s (bands at 42 k-points) to 2.0 min (bands at 47 k-points) on 16 vCPUs (Intel Xeon), summing to 4.2 min.", "Together these used 13 vCPU-hours."]}}